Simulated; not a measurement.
{"formula": "Sc2O3", "space_group": "Pnma", "property": "band gap under pressure", "method": {"name": "r²SCAN, from cells of slightly less and more volume with the shape and atoms relaxed, at 0 K", "program": "dft", "known_error": "In our tests of r²SCAN on nine mostly stiff crystals without moments, the gap's dE/d ln V was on average 1.0 eV from the measured one and its dE/dP 7 meV per GPa, though a soft crystal's error per GPa can be many times that."}, "notes": ["The remaining notes are on the crystal's structure and ground state.", "The gap in r²SCAN is typically 20 to 30% too narrow, by our tests."], "caution": "Some of these results are doubtful; see the notes after them.", "structure": {"cell": {"a": 5.613, "b": 3.049, "c": 12.067}, "sites": [["Sc", "4c", 0.1781, 0.25, 0.1984], ["Sc", "4c", 0.2605, 0.25, 0.951], ["O", "4c", 0.026, 0.25, 0.3948], ["O", "4c", 0.1353, 0.25, 0.7797], ["O", "4c", 0.3647, 0.25, 0.5646]], "relaxed_in": "r²SCAN", "starting_structure": "a calculated one from the Materials Cloud three-dimensional crystals database, as copied in the data set Massive Atomic Diversity"}, "values": {"gap_slope_with_pressure_meV_per_GPa": null, "gap_slope_with_log_volume_eV": null, "least_direct_gap_slope_with_log_volume_eV": null, "hydrostatic_bulk_modulus_GPa": 175}, "measured": ["Measured on Sc2O3 (Ia-3): bulk modulus 154 GPa.", "Measured on Sc2O3 (Ia-3): bulk modulus 189 GPa (powder, equation of state)."], "ground_state": {"method": "r²SCAN", "program": "dft", "energy_above_hull_meV_per_atom": 151, "band_gap_eV": 2.89, "magnetic_order": "none"}, "notes_on_the_results": {"notes": ["With 2% less and more volume (steps of 0.02 in ln V), and the shape and atoms relaxed, the pressure changes by +3.78 and −3.23 GPa, which is a bulk modulus of 175 GPa. Each 1% of volume changes a by 0.17%, b by 0.23% and c by 0.60%.", "The r²SCAN gap changes by −44 meV when squeezed and by +54 meV when stretched. Those make no single slope. The squeezed side alone gives a dE/d ln V of 2.19 eV and the stretched side 2.68, and neither counts as a result.", "The least direct gap changes by −44 meV when squeezed and by +54 meV when stretched. Those make no single slope. The squeezed side alone gives a dE/d ln V of 2.19 eV and the stretched side 2.68, and neither counts as a result.", "The remaining notes are on the crystal's structure and ground state.", "The crystal lies 151 meV per atom above another structure of this formula, a measured one (COD 4501808) in space group Ia-3."]}, "run_times": {"this_property": ["r²SCAN relaxation in a fixed cell, 6 runs (20 atoms, 180 k-points): from 11 s (2 steps) to 19 s (5 steps) on 16 vCPUs (AMD EPYC), summing to 95 s.", "r²SCAN single point with band energies, 3 runs (20 atoms, 40 k-points): from 14 s (bands at 42 k-points) to 15 s (bands at 45 k-points) on 4 vCPUs (AMD EPYC), summing to 43 s.", "Together these used 28 vCPU-minutes."]}}